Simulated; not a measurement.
{"formula": "K2PuZrS4", "space_group": "P2/m", "property": "magnetic ground state among collinear orders", "method": {"name": "r²SCAN", "program": "dft", "known_error": "On compounds of Ce, Yb and the actinides in our tests, it told rightly whether a magnet has a net moment or is an antiferromagnet in 29 of 41, and gave moments to 30 of 43 that have no magnetic order."}, "notes": ["The moments are spins alone, and a site's is that within a sphere whose radius is about 0.4 of its atom's shortest bond.", "A label such as S1 counts that element's sites, in the structure's order.", "The values with spin–orbit coupling rest on a further run, with no atom moved and the spins started along c. All the others leave it out. A small change in an actinide's spin doesn't show that the coupling matters little.", "A partly filled 5f shell has several states in r²SCAN, and a calculation can end in one that is up to 0.1 eV per atom above the lowest, with another gap and another ranking of the magnetic orders. In our tests, r²SCAN's volumes for metals with moments on plutonium ran from 6% too small to 10% too large.", "The moments on plutonium are the spins alone, without the orbital moment, which opposes the spin and is usually as large or larger. The real moments on plutonium, and their order, may be quite different, and in many such metals they vanish. With five 5f electrons plutonium's real moment is about 1 μB at most, and with six it is zero, so a larger spin here doesn't mean a larger real moment.", "DFT can miss strong correlation in the 5f bands of plutonium, so the real states at the Fermi level may be quite different.", "r²SCAN can give a metal moments that are too large, or that the real one lacks, and can choose the wrong order."], "caution": "Some of these results are doubtful; see the notes after them.", "structure": {"cell": {"a": 6.946, "b": 3.936, "c": 7.658, "beta": 107.08}, "sites": [["K", "1a", 0, 0, 0], ["K", "1e", 0.5, 0.5, 0], ["Pu", "1f", 0, 0.5, 0.5], ["Zr", "1g", 0.5, 0, 0.5], ["S", "2m", 0.255, 0, 0.7045], ["S", "2n", 0.2836, 0.5, 0.3013]], "relaxed_in": "r²SCAN", "starting_structure": "a calculated one from the Alexandria database"}, "values": {"magnetic_order": "antiferromagnetic", "kind_of_order_is_decided_in_this_method": false, "net_moment_μB_per_formula_unit": 0.0, "site_moments_μB": {"Pu": [4.89, -4.89], "Zr": [0.34, -0.34], "S1": [0.04, -0.04]}, "with_spin_orbit": {"sizes_of_spin_moments_μB": {"Pu": 4.68, "Zr": 0.35}}, "without_it_on_the_same_k_points": {"sizes_of_spin_moments_μB": {"Pu": 4.89, "Zr": 0.34}}, "list_of_orders": [{"order": "spins opposed in none of the Pu–Pu pairs at 3.94 Å, none at 6.95 Å and half at 7.66 Å", "energy_meV_per_magnetic_atom": -22}, {"order": "the ground state's order (spins opposed in none of the Pu–Pu pairs at 3.94 Å, none at 6.95 Å and all at 7.66 Å)", "energy_meV_per_magnetic_atom": -0.3}, {"order": "spins opposed in none of the Pu–Pu pairs at 3.94 Å, half at 6.95 Å and none at 7.66 Å", "energy_meV_per_magnetic_atom": -0.1}, {"order": "parallel spins", "energy_meV_per_magnetic_atom": 0}, {"order": "spins opposed in all of the Pu–Pu pairs at 3.94 Å, all at 6.95 Å and none at 7.66 Å", "energy_meV_per_magnetic_atom": 39}]}, "ground_state": {"method": "r²SCAN", "program": "dft", "energy_above_hull_meV_per_atom": 23}, "notes_on_the_results": {"notes": ["By their coarse meshes of k-points, the list's energies can be several meV off.", "The magnetic order is undecided, since the lowest states are too close to rank with confidence. One of them has a net moment of 5.9 μB per formula unit, and the values are for another. Spins are parallel out to 6.95 Å, and opposed in all of the Pu–Pu pairs at 7.66 Å and in none at 7.87 Å. The spins form alternating (001) layers, 7.3 Å apart.", "This is the lowest state found from 12 collinear starts. The list's distances and energies, per Pu, are from rougher runs with fewer k-points, on the structure relaxed from parallel spins. With the full k-points, and relaxed only where that promised a gain, this state lies 3.6 meV per Pu below parallel spins. Relaxing this order promised next to no gain, so its structure is the one to which the parallel start relaxed. The order that is lowest in the list ends 1.9 meV per Pu above this one. The list leaves out further states, from +5.5 up."]}}